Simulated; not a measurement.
{"formula": "Gd0.5Y1.5WO6", "space_group": "P2_12_12_1", "property": "random alloy", "of": {"alloy": "(Gd1-xYx)2WO6", "x": 0.75}, "method": {"name": "r²SCAN on a special quasirandom cell of 72 atoms, at 0 K and without the entropy of mixing; the gap is HSE06's without spin–orbit coupling, from that cell's highest filled level to its lowest empty one", "program": "The DFT code, and icet 4.0 for the arrangement"}, "notes": ["The gap is that of one small arrangement, whose outermost levels may lie on a few atoms, so it can differ in a larger cell.", "In our tests two codes' mixing energies differed by up to 1.3 meV per atom, which here would be 0.03 eV in the interaction parameter.", "r²SCAN can choose the wrong magnetic order for an end member, or give one to a crystal that really has none.", "The cell holds only 4 Gd atoms, so it is a rough stand-in for a random alloy.", "The distances are means over each shared site's 7 nearest atoms.", "Gd is spread evenly over 2 kinds of site, though real atoms may prefer one."], "values": {"band_gap_eV": 4.98, "mixing_energy_meV_per_atom": 0.6, "interaction_parameter_eV_per_shared_site": 0.013, "formation_energy_eV_per_atom": -3.288, "net_spin_moment_μB_per_atom": 0.0, "mean_sizes_of_spin_moments_in_atomic_spheres_μB": {"Gd": 6.86}, "density_g_per_cm3": 6.92, "volume_Å3_per_atom": 13.11, "volume_above_vegards_law_percent": 0.0, "mean_nearest_neighbour_distances_Å": {"Gd–O": 2.36, "Y–O": 2.34}}, "structure": {"cell": {"a": 5.237, "b": 9.074, "c": 9.932}, "sites": [[{"Gd": 0.25, "Y": 0.75}, "4a", 0.0202, 0.1033, 0.4655], [{"Gd": 0.25, "Y": 0.75}, "4a", 0.0362, 0.2194, 0.8717], ["W", "4a", 0.0396, 0.4952, 0.3473], ["O", "4a", 0.0813, 0.8446, 0.0302], ["O", "4a", 0.1743, 0.9525, 0.2955], ["O", "4a", 0.1841, 0.6372, 0.8196], ["O", "4a", 0.1925, 0.6389, 0.2368], ["O", "4a", 0.2293, 0.1128, 0.0677], ["O", "4a", 0.2481, 0.5898, 0.4932]], "relaxed_in": "r²SCAN", "starting_structure": "one between the relaxed Gd2WO6 and Y2WO6, both begun in the structure of Gd2WO6, which is a calculated one from the Materials Project"}, "ground_state": {"method": "r²SCAN", "program": "dft", "energy_above_hull_meV_per_atom": 14}, "notes_on_the_results": {"notes": ["Among measured and predicted phases the hull is of Y2WO6 (P2/c) and Gd2WO6 (P2/c), and lies 13 meV per atom below the end members in this structure, from which the mixing energy is taken.", "The cell's spins were started in the antiferromagnetic order that was found for Gd2WO6. No other start was tried, so a lower state may exist, and a real alloy's spins may be disordered. The mixing energy is taken from each end member's own lowest state, which for Y2WO6 has no moments.", "The search for the arrangement kept half of the Y atoms on the sites of each direction of spin, as a random alloy has them on average.", "The structure is the supercell's average, in Gd2WO6's symmetry, and the atoms lie up to 0.05 Å from its sites. A learned potential took the relaxation's first steps, and DFT finished it.", "The formation energy is relative to hcp Y (ferromagnetic in r²SCAN, unlike the real metal; the moments lower that metal by about 40 meV per Y atom), ferromagnetic hcp Gd, bcc W and O₂ molecules."], "on_the_method": {"known_error": "In our tests on 35 oxides of early transition metals to which it gave over 4 eV, HSE06's gap was always wider than the measured one, mostly an edge of absorption, by 1.0 eV on average."}}, "run_times": {"this_property": ["The learned potential PET-OMat, first guess at the structure, which DFT may not use (36 atoms): 9 s on 4 vCPUs (AMD EPYC).", "r²SCAN single point, 52 runs (spin-polarised): from 15 s (36 atoms, 24 k-points) to 12 min (72 atoms, 4×4×4 k-mesh) on 16 vCPUs, summing to 37 min.", "r²SCAN relaxation, 2 runs (spin-polarised): 44 s (36 atoms, 24 k-points, 7 steps) and 8.4 min (72 atoms, 18 k-points, 6 steps) on 16 vCPUs.", "r²SCAN single point with band energies, 6 runs (spin-polarised): from 22 s (36 atoms, 16 k-points, bands at 18 k-points) to 12 min (72 atoms, 4×4×4 k-mesh, bands at 36 k-points) on 16 vCPUs, summing to 27 min.", "r²SCAN+SOC single point with band energies (36 atoms, 16 k-points, bands at 18 k-points): 13 min on 16 vCPUs (AMD EPYC).", "The learned potential PET-MAD, first guess at the structure, which DFT may not use (36 atoms): 14 s on 4 vCPUs (AMD EPYC).", "r²SCAN single point, 2 runs (36 atoms): 16 s (24 k-points, spin-polarised) and 23 s (90 k-points) on 16 vCPUs (AMD EPYC).", "r²SCAN relaxation (36 atoms, 24 k-points, 6 steps): 18 s on 16 vCPUs (AMD EPYC).", "r²SCAN single point with band energies, 2 runs (36 atoms, 24 k-points): 22 s (bands at 24 k-points) and 39 s (bands at 59 k-points) on 16 vCPUs (AMD EPYC).", "The learned potential PET-OMat, relaxations of the shaken end members, with the choice of their supercell (72 atoms): 45 s on 4 vCPUs (AMD EPYC).", "icet and the learned potential PET-OMat, search for a special quasirandom structure, and its relaxation to start DFT from, 2 runs (72 atoms): 50 to 57 s each on 4 vCPUs (AMD EPYC).", "HSE06 single point with band energies (72 atoms, 8 k-points, bands at 1 k-point, spin-polarised): 8.2 min on 32 vCPUs (Intel Xeon).", "Together these used 28 vCPU-hours.", "Of these, the runs added for a random alloy's supercell (methods run: a learned potential, r²SCAN, HSE06) used 25 vCPU-hours.", "A calculation may also rest on runs that weren't added for it.", "Its runs, timed or not, include those on its pure end members."]}}